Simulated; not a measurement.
{"formula": "Sr2RhZn2", "space_group": "C2/m", "property": "orbital make-up of the electronic states", "method": {"name": "r²SCAN, with Löwdin's projections of the states", "program": "our DFT code", "known_error": "In our tests on 61 crystals, our DFT code and VASP agreed within 0.05 eV on a centre and 1 point on a share nine times in ten, but another choice of orbitals often changes a share by 10 to 60% of itself, and typically moves a centre by 0.1 eV, or by 0.3 for an early metal's d and 0.7 for a metal's p."}, "notes": ["Our DFT code projects the states on free atoms' orbitals, made orthogonal by Löwdin's method, and our own script averages over energy, so counts and shares are approximate.", "A shell's centre is the mean energy of the middle 80% of its filled states, over all its element's atoms, and its marks are the means around their 10% and 90% points. Its count includes its share of the bonds, so a formally empty shell has one too.", "In our tests against measurement (in arXiv:1505.05245 and arXiv:2007.11150), r²SCAN put the d states of Zn and Cd 1.6 to 3.2 eV too high.", "Energies are from the Fermi level, and states are counted down to −12 eV, or −17 for Zn 3d. A shell may have gaps between its marks, so its centre is a mean and needn't be a level. Weight in a distant band can pull a mark far out, and the centre too.", "Densities of states are of both spins, and are converged to about 5%, except beside narrow peaks and in dips. Those at the Fermi level are averaged over about 0.1 eV, so beside a steep edge they take in its tail.", "The rest of the states lies in shells that aren't named, such as most elements' outer s, or in no orbital, as between the atoms. Most metals' empty p shells aren't projected on, so their neighbours' counts and shares take in part of that weight.", "The empty d shell of Sr is projected on for the shares, and not for the counts.", "The d shell of Sr is wide enough to take in part of the neighbours' states, so its weight at the Fermi level can be too high."], "structure": {"cell": {"a": 11.397, "b": 4.319, "c": 11.396, "beta": 114.13}, "sites": [["Sr", "4i", -0.001, 0, 0.3398], ["Sr", "4i", 0.2006, 0, 0.1264], ["Rh", "4i", 0.3021, 0, 0.6709], ["Zn", "4i", 0.3026, 0, 0.4448], ["Zn", "4i", 0.4997, 0, 0.1171]], "relaxed_in": "r²SCAN", "starting_structure": "a calculated one from the Alexandria database"}, "values": {"filled_shells": {"Rh 4d": {"electrons_per_atom": 9.0, "centre_eV": -1.89, "lower_mark_eV": -3.1, "upper_mark_eV": -1.1}, "Zn 3d": {"electrons_per_atom": 10.0, "centre_eV": -7.23, "lower_mark_eV": -7.5, "upper_mark_eV": -7.0}}, "states_at_the_fermi_level_per_eV_per_atom": 0.44, "mean_states_per_eV_per_atom_in_ranges_from_the_fermi_level": {"−1.5 to 0 eV": 0.59, "−0.3 to 0 eV": 0.47, "0 to 0.3 eV": 0.49, "0 to 1.5 eV": 0.64}, "shares_at_the_fermi_level_percent": {"Sr 4d": 47, "Rh 4d": 16, "Zn 3d": 1, "the rest": 37}, "states_at_the_fermi_level_per_eV_per_atom_of_its_element": {"Sr 4d": 0.51, "Rh 4d": 0.35, "Zn 3d": 0.007}}, "ground_state": {"method": "r²SCAN", "program": "our DFT code", "energy_above_hull_meV_per_atom": 8, "magnetic_order": "none"}, "notes_on_the_results": {"notes": ["Within 1.5 eV of the Fermi level the density of states, per eV and atom and averaged over about 0.1 eV, is highest (1.26) at the lower end of that range. Within 1.5 eV of the Fermi level it is lowest (0.36) at −0.90 eV."]}, "run_times": {"this_property": ["Our DFT code, r²SCAN single point with density of states, 2 runs (10 atoms, 9×9×9 k-mesh, 17×17×17 k-mesh for the density of states): 2.1 to 2.2 min each on 16 vCPUs (AMD EPYC).", "Of these, the runs added for the analysis of the shells (methods run: r²SCAN) used 35 vCPU-minutes.", "Of these, the runs added for the analysis of the Fermi level (methods run: r²SCAN) used 34 vCPU-minutes.", "A calculation may also rest on runs that weren't added for it."]}}